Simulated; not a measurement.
{"formula": "CsRb3Np2Te6", "space_group": "C2/m", "property": "orbital make-up of the electronic states", "method": {"name": "r²SCAN+rVV10, with Löwdin's projections of the states", "program": "our DFT code", "known_error": "In our tests on 61 crystals, our DFT code and VASP agreed within 0.05 eV on a centre and 1 point on a share nine times in ten, but another choice of orbitals often changes a share by 10 to 60% of itself, and typically moves a centre by 0.1 eV, or by 0.3 for an early metal's d and 0.7 for a metal's p."}, "notes": ["Our DFT code projects the states on free atoms' orbitals, made orthogonal by Löwdin's method, and our own script averages over energy, so counts and shares are approximate.", "A shell's centre is the mean energy of the middle 80% of its filled states, over all its element's atoms, and its marks are the means around their 10% and 90% points. Its count includes its share of the bonds, so a formally empty shell has one too.", "In reality the 5f states of Np are much changed by spin–orbit coupling and by correlation, which are left out, so their figures are only a rough guide.", "Densities of states are of both spins, and are converged to about 5%, except beside narrow peaks and in dips. Those at the Fermi level are averaged over about 0.1 eV, so beside a steep edge they take in its tail.", "The empty d shells of Cs and Rb aren't projected on, though those of Ca, Sr and Ba are. So the other atoms' figures take in part of that weight, and can read up to about a fifth higher than they would beside one of those three.", "The rest of the states lies in shells that aren't named, such as most elements' outer s, or in no orbital, as between the atoms. Most metals' empty p shells aren't projected on, so their neighbours' counts and shares take in part of that weight.", "The d shell of Np is wide enough to take in part of the neighbours' states, so its weight in the filled states and at the Fermi level can be too high.", "These states are calculated without spin–orbit coupling, which would split Cs 5p, Rb 4p and Te 5p.", "The remaining notes are on the crystal's structure and ground state.", "A partly filled 5f shell has several states in r²SCAN, and a calculation can end in one that is up to 0.1 eV per atom above the lowest, with another gap and another ranking of the magnetic orders. In our tests, r²SCAN's volumes for metals with moments on uranium, plutonium or americium ran from 6% too small to 15% too large.", "The ground state's moments on neptunium are the spins alone, without the orbital moments that spin–orbit coupling brings. The real moments on neptunium, and their order, may be quite different, and in many such metals they vanish.", "DFT can miss strong correlation in the 5f bands of neptunium, so the real states at the Fermi level may be quite different.", "r²SCAN+rVV10 can give a metal moments that are too large, or that the real one lacks, and can choose the wrong order."], "caution": "The crystal's structure or ground state is in some doubt; see the notes after the results.", "structure": {"cell": {"a": 21.613, "b": 4.652, "c": 10.306, "beta": 105.91}, "sites": [["Cs", "2a", 0, 0, 0], ["Rb", "2c", 0, 0, 0.5], ["Rb", "4i", 0.3469, 0, 0.1616], ["Np", "4i", 0.3261, 0, 0.6582], ["Te", "4i", 0.1797, 0, 0.1439], ["Te", "4i", 0.1771, 0, 0.5544], ["Te", "4i", 0.467, 0, 0.7194]], "relaxed_in": "r²SCAN+rVV10", "starting_structure": "a calculated one from the Alexandria database"}, "values": {"filled_shells": {"Cs 5p": {"electrons_per_atom": 6.0, "centre_eV": -8.09, "lower_mark_eV": -8.5, "upper_mark_eV": -7.8}, "Rb 4p": {"electrons_per_atom": 6.0, "centre_eV": -11.33, "lower_mark_eV": -11.6, "upper_mark_eV": -10.6}, "Np 6d": {"electrons_per_atom": 2.2, "centre_eV": null, "lower_mark_eV": null, "upper_mark_eV": -1.0}, "Np 5f": {"electrons_per_atom": 4.0, "centre_eV": -0.94, "lower_mark_eV": -1.6, "upper_mark_eV": -0.5}, "Te 5s": {"electrons_per_atom": 1.7, "centre_eV": -10.03, "lower_mark_eV": -10.8, "upper_mark_eV": -9.2}, "Te 5p": {"electrons_per_atom": 4.7, "centre_eV": -1.51, "lower_mark_eV": -2.7, "upper_mark_eV": -0.6}}, "states_at_the_fermi_level_per_eV_per_atom": 0.19, "mean_states_per_eV_per_atom_in_ranges_from_the_fermi_level": {"−1.5 to 0 eV": 1.25, "−0.3 to 0 eV": 0.17, "0 to 0.3 eV": 0.31, "0 to 1.5 eV": 0.44}, "shares_at_the_fermi_level_percent": {"Te 5p": 46, "Np 5f": 44, "Np 6d": 6, "the rest": 3}, "states_at_the_fermi_level_per_eV_per_atom_of_its_element": {"Np 6d": 0.073, "Np 5f": 0.51, "Te 5s": 0.002, "Te 5p": 0.18}}, "ground_state": {"method": "r²SCAN+rVV10", "program": "our DFT code", "energy_above_hull_meV_per_atom": 93, "magnetic_order": "antiferromagnetic", "kind_of_order_is_decided_in_this_method": false}, "notes_on_the_results": {"notes": ["Part of Np 6d lies far down, among the s bands, which pull its lower mark down to −10.0 eV, and can pull its centre too, which comes out at −2.79 eV, so neither is given as a value.", "Energies are from the Fermi level, and states are counted down to −12 eV, or −17 for Cs 5p, Rb 4p, Np 6d, Te 5s and Te 5p. A shell may have gaps between its marks, so its centre is a mean and needn't be a level. Weight in a distant band can pull a mark far out, and the centre too.", "Within 1.5 eV of the Fermi level the density of states, per eV and atom and averaged over about 0.1 eV, is highest (1.92) at −0.80 eV. It stays above half of that from −2.33 to −0.38 eV, which reaches beyond those 1.5 eV. Unaveraged, it is under 0.002, as in a gap or a very light band, from about +0.78 to +1.08 eV.", "The remaining notes are on the crystal's structure and ground state.", "The magnetic order is undecided, since the lowest states are too close to rank with confidence.", "The ground state's bands, in r²SCAN+rVV10, touch or overlap only slightly, and that functional can close a real gap."]}, "run_times": {"this_property": ["Our DFT code, r²SCAN+rVV10 single point with density of states (24 atoms, 192 k-points, 900-point k-mesh for the density of states, spin-polarised): 19 min on 16 vCPUs (Intel Xeon)."]}}